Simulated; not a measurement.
{"formula": "Li3PaBr2Cl6", "space_group": "C2/m", "property": "effective masses", "method": {"name": "r²SCAN+rVV10 without spin–orbit coupling or phonons, as the bare bands' conductivity masses, averaged over each edge's carriers at 300 K", "program": "The DFT code and BoltzTraP2 26.3.1"}, "notes": ["A carrier's mass is the harmonic mean over directions.", "The distance to the next band is the least at one k-point, among the states within 0.1 eV of the edge.", "A density-of-states mass gives the effective density of states at 300 K, and can lie under the conductivity mass where a band isn't parabolic.", "Values are capped at 50 mₑ. A heavier mass is only rough, and the interpolation's noise can make it far too light.", "In reality an actinide's 5f bands are much changed by spin–orbit coupling and by correlation, which are left out, so the figures for any edge that is made of them are only a rough guide.", "Coordinates of k are in the reciprocal axes of the conventional cell.", "The remaining notes are on the crystal's structure and ground state.", "Few compounds of Pa have been made, so a missing competing phase is likelier than usual.", "Where empty 5f levels set the gap, that in r²SCAN+rVV10 can be far narrower than a hybrid functional's, and we haven't tested it against measurement.", "With spin–orbit coupling a gap in r²SCAN+rVV10 is usually too narrow, so it needn't be nearer the real one than the gap without."], "caution": "Some of these results are doubtful; see the notes after them.", "values": {"electron_mass_mₑ": "over 50", "electron_masses_by_direction_mₑ": {"at 8° from c": "over 50", "at 8° from the normal to the bc plane": "over 50", "along b": "over 50"}, "electron_density_of_states_mass_mₑ": 26, "effective_density_of_conduction_states_at_300_K_per_cm3": 3.4e+21, "conduction_bottom_at": "zone-boundary point k = (0, 0, 0.5)", "distance_to_the_next_conduction_band_eV": 0.24, "hole_mass_mₑ": 6.5, "hole_masses_by_direction_mₑ": {"along a": 2.9, "along b": 11, "normal to the ab plane": 48}, "hole_density_of_states_mass_mₑ": 7.4, "effective_density_of_valence_states_at_300_K_per_cm3": 5.1e+20, "valence_top_at": "zone-boundary point k = (0, 0, 0.5)", "distance_to_the_next_valence_band_eV": 0.0}, "structure": {"cell": {"a": 13.299, "b": 7.505, "c": 5.943, "beta": 95.52}, "sites": [["Li", "2a", 0, 0, 0], ["Li", "4f", 0.25, 0.25, 0.5], ["Pa", "2d", 0, 0.5, 0.5], ["Br", "4i", 0.1642, 0, 0.2561], ["Cl", "4i", 0.3484, 0, 0.7371], ["Cl", "8j", 0.0876, 0.2593, 0.7508]], "relaxed_in": "r²SCAN+rVV10", "starting_structure": "a calculated one from the Alexandria database"}, "ground_state": {"method": "r²SCAN+rVV10", "program": "dft", "energy_above_hull_meV_per_atom": 61, "magnetic_order": "none"}, "notes_on_the_results": {"notes": ["Electrons, whose edge lies at the zone-boundary point k = (0, 0, 0.5): 160 mₑ at 8° from c, 290 at 8° from the normal to the bc plane and 530 along b, with a harmonic mean of 260. Their density-of-states mass, with all bands and valleys, is 26.3 mₑ. At the edge's own wavevector, the next band lies 0.31 eV higher. Among the states within 0.1 eV of the edge, that vertical distance falls to about 0.24 eV.", "With spin–orbit coupling the conduction bottom is at Γ, so the electrons' masses may differ from these.", "The gap of these bands, 1.40 eV, is well under HSE06's with spin–orbit coupling, 2.37, so their edges may be other states than the real ones, or have other shapes."], "on_the_method": {"known_error": "We have no test on bands as narrow as its electrons' and holes', whose masses depend strongly on the functional, and whose real carriers often hop as small polarons."}}, "run_times": {"this_property": ["r²SCAN+rVV10 single point with band energies, 5 runs (12 atoms, 30 k-points): from 5 s (bands at 57 k-points) to 23 s (bands at 320 k-points) on 16 vCPUs, summing to 50 s.", "BoltzTraP2, band interpolation and Boltzmann transport (12 atoms, 8 bands, 363 irreducible k-points): 11 s on 4 vCPUs (Intel Xeon).", "Together these used 14 vCPU-minutes."]}}